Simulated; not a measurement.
{"formula": "TaWZn4", "space_group": "F-43m", "property": "electric field gradients and quadrupole couplings", "method": {"name": "r²SCAN", "program": "dft", "known_error": "In our tests on 74 crystals, 83 quadrupole couplings of various elements lay typically 10% from the measured ones, and within 25% four times in five, though small ones can be far off."}, "notes": ["The gradients are for atoms at rest. Vzz is the tensor's principal value of largest size. A coupling is the size of eQVzz/h, for the isotope's tabulated quadrupole moment Q (Stone, IAEA, INDC(NDS)-0833, 2021).", "Spin–orbit coupling is left out, which can move the gradients at and beside Ta and W. In our tests it moved some heavy elements' by next to nothing, and Bi's in Bi₂Se₃ by over half."], "structure": {"cell": {"a": 6.955}, "sites": [["Ta", "4a", 0, 0, 0], ["W", "4c", 0.25, 0.25, 0.25], ["Zn", "16e", 0.6246, 0.6246, 0.6246]], "relaxed_in": "r²SCAN", "starting_structure": "a calculated one from the Alexandria database"}, "values": {"sites": {"Ta": {"Vzz_1e21_V_per_m2": 0.0}, "W": {"Vzz_1e21_V_per_m2": 0.0}, "Zn": {"Vzz_1e21_V_per_m2": 2.9, "asymmetry": 0.0, "Vzz_axis": "along ⟨111⟩", "isotope": "67Zn", "quadrupole_coupling_size_MHz": 8.56, "highest_NQR_line_MHz": 2.57}}}, "ground_state": {"method": "r²SCAN", "program": "dft", "energy_above_hull_meV_per_atom": 14, "magnetic_order": "none"}, "notes_on_the_results": {"notes": ["Among the atoms of Zn, Vzz lies along 4 different directions."]}, "run_times": {"this_property": ["r²SCAN single point with electric field gradients, 2 runs (6 atoms): 14 s (13×13×13 k-mesh) and 24 s (17×17×17 k-mesh) on 4 vCPUs (AMD EPYC)."]}}